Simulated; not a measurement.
{"formula": "LiCoO2", "space_group": "R-3m", "property": "the electronic and static permittivities, Born charges and optical vibrations at Γ", "method": {"name": "the dielectric response, starting from the crystal as relaxed in PBEsol", "program": "our DFT code", "run_in": "PBEsol", "as_run": ["Our DFT code calculated the response to a field and the vibrations at Γ by perturbation theory in PBEsol, for the relaxed crystal."], "by_quantity": ["birefringence: PBEsol, of the electrons alone, at long wavelengths; in size", "refractive index: PBEsol, of the electrons alone, at long wavelengths"], "in_general": "Perturbation theory gives the electronic permittivity and, except in most magnets, the Born charges. Where it can't take the ground state's functional, another stands in. Harmonic vibrations give the ions' part. Against measurements, r²SCAN's electronic permittivity was typically 5% off (HSE06's 2%), at worst 31% high or 66% low, and the top frequency 3%. Across 120 crystals, r²SCAN's static permittivity was typically 4% off below 20, and 21% above. Our DFT code gives the electrons' response and force constants. A repeat uses VASP. Our own scripts take slopes where runs give only forces or Berry phases, impose symmetry and sum rules, find the modes, and apply Gonze and Lee's formulas.", "caveats": ["In our tests r²SCAN's ε∞ was 7% above measurement in GaAs, but 29% in Cu₂O, whose band edge has d states."]}, "notes": ["Our DFT code calculated the response to a field and the vibrations at Γ by perturbation theory in PBEsol, for the relaxed crystal."], "caution": "Some of these results are doubtful; see the notes after them.", "structure": {"cell": {"a": 2.816, "c": 13.799}, "sites": [["Li", "3a", 0, 0, 0], ["Co", "3b", 0, 0, 0.5], ["O", "6c", 0, 0, 0.239]], "relaxed_in": "PBEsol", "starting_structure": "a measured one from the Crystallography Open Database"}, "values": {"electronic_permittivity": 8.72, "static_permittivity": 16.5, "refractive_index": 2.953, "birefringence": 1.06, "lowest_optical_vibration_at_Γ_in_cm⁻¹": 240, "highest_vibration_at_Γ_without_the_longitudinal_shift_in_cm⁻¹": 585, "highest_vibration_at_Γ_with_the_longitudinal_shift_in_cm⁻¹": 624}, "notes_on_the_results": {"notes": ["Electronic permittivity ε∞, with the ions held: 10.65 in the plane of a and b and 4.86 along c, with a mean of 8.72. Well below the gap and above the vibrations, the mean gives a refractive index of 2.953, and the birefringence is 1.060, with the lower index for a field along c. In PBEsol, whose gaps are usually too narrow, the least direct gap is only 1.03 eV, so the index and the figures that follow from it may be too large. In our tests r²SCAN's ε∞ was 7% above measurement in GaAs, but 29% in Cu₂O, whose band edge has d states.", "Born charges in e, as means over directions: Li +1.36 (principal values +1.18, +1.18 and +1.72), Co +2.13 (principal values +0.94, +2.73 and +2.73), O −1.75 (principal values −1.95, −1.95 and −1.33).", "Static permittivity, with the ions free and the cell held: 19.0 in the plane of a and b and 11.5 along c, with a mean of 16.5. Of the 7.78 that the ions add to the mean, 3.34 comes from the vibration at 240 cm⁻¹ (kinetic energy 93% Li), 2.22 from that at 539 cm⁻¹ (66% O and 34% Co) and 2.11 from that at 385 cm⁻¹ (85% Li and 14% O). The polar vibrations' mean frequency, weighted by what each adds and taken over inverse squares, is 311 cm⁻¹.", "Optical vibrations at Γ, without the longitudinal shift, in cm⁻¹: 240* (×2), 385*, 468 (×2), 530*, 539* (×2), 585. Those marked * are infrared-active. The lowest one's kinetic energy is 93% Li, and the highest one's 100% O. With the field that a long polar wave brings, the highest frequency in any direction is 624 cm⁻¹, and that vibration's kinetic energy is 67% O and 29% Co."], "on_the_method": {"caveats": ["In PBEsol, whose gaps are usually too narrow, the least direct gap is only 1.03 eV, so the index and the figures that follow from it may be too large."]}}, "run_times": {"this_calculation": ["Our DFT code, PBEsol DFPT Γ-point phonons, permittivity and Born charges with their ground state (4 atoms, 864 k-points, 864-point k-mesh for the field's response in a reduced basis): 58 s on 4 vCPUs (AMD EPYC)."]}}